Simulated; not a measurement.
{"formula": "Cu4Zn3Ga2", "space_group": "R-3m", "property": "plasma frequency and Fermi velocity", "method": {"name": "r²SCAN", "program": "The DFT code and BoltzTraP2 26.3.1", "known_error": "In our tests on 28 metals, its plasma frequencies missed the measured ones by 13% in the median and were mostly too high, most of all in the magnets Fe and FeSn, at 1.7 and 2.6 times the measured."}, "notes": ["BoltzTraP2 interpolated the bands from 512 irreducible k-points. The sums over the Fermi surface are at 300 K, without spin–orbit coupling. The plasma frequency is Drude's, unscreened. All electrons are taken to have one mean free path λ, which isn't calculated. Correlations that make electrons heavier are left out."], "values": {"plasma_frequency_eV": 7.85, "rms_fermi_velocity_1e5_m_per_s": 11.4, "resistivity_times_mean_free_path_1e-16_ohm_m2": 9.3, "lowest_plasma_frequency_eV": 7.4, "highest_plasma_frequency_eV": 8.07, "resistivity_times_mean_free_path_along_best_axis_1e-16_ohm_m2": 8.98, "resistivity_times_mean_free_path_along_worst_axis_1e-16_ohm_m2": 10.0}, "structure": {"cell": {"a": 4.111, "c": 25.119}, "sites": [["Cu", "6c", 0, 0, 0.0991], ["Cu", "6c", 0, 0, 0.295], ["Zn", "3a", 0, 0, 0], ["Zn", "6c", 0, 0, 0.3986], ["Ga", "6c", 0, 0, 0.1959]], "relaxed_in": "r²SCAN", "starting_structure": "a calculated one from the Alexandria database"}, "ground_state": {"method": "r²SCAN", "program": "dft", "energy_above_hull_meV_per_atom": 23, "magnetic_order": "none"}, "notes_on_the_results": {"notes": ["The plasma frequency is 8.07 eV in the ab plane and 7.40 along c, with a root mean square of 7.85. On their own k-mesh, these sums have 0.25 states per eV and atom at the Fermi level.", "The resistivity times λ is 8.98 × 10⁻¹⁶ Ω m² in the ab plane and 10.0 along c, with a harmonic mean of 9.30."]}, "run_times": {"this_property": ["r²SCAN single point with band energies (9 atoms, 400 k-points, bands at 80 k-points): 15 s on 4 vCPUs (AMD EPYC).", "r²SCAN single point with band energies, 4 runs (9 atoms, 400 k-points): from 10 s (bands at 213 k-points) to 14 s (bands at 512 k-points) on 16 vCPUs (AMD EPYC), summing to 49 s.", "BoltzTraP2, band interpolation and Boltzmann transport, 3 runs (9 atoms, 6 bands): from 14 s (80 irreducible k-points) to 16 s (512 irreducible k-points) on 4 vCPUs (AMD EPYC), summing to 44 s.", "Together these used 17 vCPU-minutes."]}}